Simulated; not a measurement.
{"formula": "Sn6As2Te3Se", "space_group": "C2/m", "property": "optical response and colour of a metal", "method": {"name": "r²SCAN+rVV10", "program": "dft", "known_error": "In our tests on 21 metals, its reflectance near 633 nm missed the measured one by 4 percentage points in the median, but by 19 to 28 in copper, TiN and AuAl₂, and in an earlier test by 38 in VN."}, "notes": ["The spectrum is that of independent particles, without local fields or spin–orbit coupling. The free electrons' damping isn't calculated, but taken as 0.1 eV. The transitions between bands are smeared by 0.1 eV, and their lifetimes, which would smooth peaks and dips, are left out.", "A reflectance is a flat surface's at normal incidence, and the colour is that of its mirror reflection in daylight. They and ε are means over polarisations. The film is free-standing and has that mean ε, and the sunlight is AM1.5G. The sphere is far smaller than the wavelength, and a value for a range is a mean over photon energy. The dip is the lowest clear local minimum from 390 to 750 nm, and its place is only rough.", "The lowest plasmon is taken as the first energy at which ε₁ rises through zero with an ε₂ under 2, or under 5 if that zero is sharp. The strongest peak of energy loss can lie far higher. Over 8 eV ε₁ often grazes zero, so the plasmon can be many eV wide, and another zero could have counted. Its energy hasn't been tested against measurement."], "values": {"unscreened_plasma_energy_of_free_electrons_eV": 4.19, "least_unscreened_plasma_energy_over_polarisations_eV": 3.92, "polarisation_of_plasmon_and_onset": "none, as they are those of the mean ε", "lowest_plasmon_eV": 15.37, "interband_onset_eV": null, "reflectance_percent": {"450 nm": 71, "550 nm": 74, "633 nm": 74, "650 nm": 74}, "permittivity_at_633_nm": {"ε1": -22, "ε2": 49}, "dip_in_reflectance": {"wavelength_nm": 480, "reflectance_percent": 70}, "interband_ε2": {"0.5 eV": 43, "0.75 eV": 11, "1 eV": 8.2, "1.25 eV": 25, "1.5 eV": 64, "2 eV": 45, "3 eV": 16, "5 eV": 3.1}, "plasmonic_quality_−ε1/ε2_at_633_nm": 0.44, "colour_CIELAB": {"L*": 88, "a*": 1, "b*": 2, "C*": 2}, "sunlight_absorbed_by_an_opaque_piece_percent": 32, "daylight_through_a_10_nm_film_percent": 11, "width_of_hyperbolic_range_eV": 0.0, "absorption_of_a_small_sphere_in_water_um2_per_um3": {"400 to 700 nm": 8.2, "700 to 1350 nm": 2.1}, "mean_interband_ε2_from_800_to_2500_nm": 25}, "structure": {"cell": {"a": 18.783, "b": 4.262, "c": 8.569, "beta": 104.05}, "sites": [["Sn", "4i", 0.1662, 0, 0.6018], ["Sn", "4i", 0.1737, 0, 0.0662], ["Sn", "4i", 0.4918, 0, 0.2559], ["As", "4i", 0.3333, 0, 0.1655], ["Te", "2a", 0, 0, 0], ["Te", "4i", 0.3338, 0, 0.6655], ["Se", "2c", 0, 0, 0.5]], "relaxed_in": "r²SCAN+rVV10", "starting_structure": "a calculated one from the Alexandria database"}, "ground_state": {"method": "r²SCAN+rVV10", "program": "dft", "energy_above_hull_meV_per_atom": 41, "magnetic_order": "none"}, "notes_on_the_results": {"notes": ["The free electrons' plasma energy is 4.19 eV (4.3 along b, 4.3 at 4° from c and 3.9 nearly perpendicular to the bc plane). The mean ε₁ first rises through zero at 0.89 eV, but with an ε₂ of 10 that is too damped to count as a plasmon. The lowest zero that is sharp, or has little loss, is the plasmon at 15.37 eV.", "Up to 8 eV, the mean ε₂ of the transitions between bands has local peaks of 74 at 1.6 eV and 4.9 at 6.8 eV. It is already over 1 at 0.3 eV, the lowest energy that is looked at, so no onset is given. A clear window, in which it stays under 1 just above the plasmon, is looked for only where the plasmon lies under 5 eV.", "Between 0.5 and 5 eV, a small sphere of it in water absorbs with its most prominent peak at 0.90 eV, where its cross-section for each volume is 7.2 μm² per μm³ and ε is −4.9 + 9.3i for the polarisation that absorbs most. By 5 eV that cross-section has risen further, to 171. The sphere's plasmon needs ε₁ near −3.5 and a small ε₂.", "From 0.82 eV to 0.93 eV, ε₁ is negative for one polarisation and positive for another. But to count as hyperbolic it has to be larger in size than ε₂ in both, and no such range is 0.05 eV wide. Within that stretch it comes nearest at 0.88 eV, where ε is −7.9 + 9.7i along b and 8.4 + 11i at 4° from a."]}, "run_times": {"this_property": ["r²SCAN+rVV10 single point with independent-particle optics (12 atoms, 200 k-points, 100-point k-mesh for the optics, 181 bands, k·p interpolation between the k-points): 94 s on 16 vCPUs (Intel Xeon)."]}}